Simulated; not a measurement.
{"formula": "K3Sc3HfTe8", "space_group": "R-3m", "property": "orbital make-up of the electronic states", "method": {"name": "r²SCAN+rVV10, with Löwdin's projections of the states", "program": "our DFT code", "known_error": "In our tests on 61 crystals, our DFT code and VASP agreed within 0.05 eV on a centre and 1 point on a share nine times in ten, but another choice of orbitals often changes a share by 10 to 60% of itself, and typically moves a centre by 0.1 eV, or by 0.3 for an early metal's d and 0.7 for a metal's p."}, "notes": ["Our DFT code projects the states on free atoms' orbitals, made orthogonal by Löwdin's method, and our own script averages over energy, so counts and shares are approximate.", "A shell's centre is the mean energy of the middle 80% of its filled states, over all its element's atoms, and its marks are the means around their 10% and 90% points. Its count includes its share of the bonds, so a formally empty shell has one too.", "Energies are from the valence-band top, and states are counted down to −17 eV. A shell may have gaps between its marks, so its centre is a mean and needn't be a level. Weight in a distant band can pull a mark far out, and the centre too.", "The shares of the highest filled and the lowest empty state are means over any states that are degenerate with them. Those within 0.3 eV can differ, since a flatter band nearby can outweigh that state.", "The rest of the states lies in shells that aren't named, such as most elements' outer s, or in no orbital, as between the atoms. Most metals' empty p shells aren't projected on, so their neighbours' counts and shares take in part of that weight.", "The d shell of Sc is wide enough to take in part of the neighbours' states, so its weight in the filled states can be too high.", "These states are calculated without spin–orbit coupling, which would split Hf 5d and Te 5p.", "The remaining notes are on the crystal's structure and ground state.", "Without spin–orbit coupling, a narrow gap in r²SCAN+rVV10 of a compound of Sb, Te, Hg or Tl can be too wide as well as too narrow.", "With spin–orbit coupling a gap in r²SCAN+rVV10 is usually too narrow, so it needn't be nearer the real one than the gap without."], "structure": {"cell": {"a": 8.39, "c": 24.676}, "sites": [["K", "9d", 0.5, 0, 0.5], ["Sc", "9e", 0.5, 0, 0], ["Hf", "3a", 0, 0, 0], ["Te", "6c", 0, 0, 0.2666], ["Te", "18h", 0.1659, 0.8341, 0.0667]], "relaxed_in": "r²SCAN+rVV10", "starting_structure": "a calculated one from the Alexandria database"}, "values": {"filled_shells": {"K 3p": {"electrons_per_atom": 6.0, "centre_eV": -14.39, "lower_mark_eV": -14.5, "upper_mark_eV": -14.3}, "Sc 3d": {"electrons_per_atom": 1.7, "centre_eV": null, "lower_mark_eV": null, "upper_mark_eV": -1.3}, "Hf 5d": {"electrons_per_atom": 2.7, "centre_eV": null, "lower_mark_eV": null, "upper_mark_eV": -1.7}, "Te 5s": {"electrons_per_atom": 1.8, "centre_eV": -10.72, "lower_mark_eV": -11.3, "upper_mark_eV": -9.7}, "Te 5p": {"electrons_per_atom": 4.8, "centre_eV": -2.3, "lower_mark_eV": -3.7, "upper_mark_eV": -1.1}}, "shares_within_0.3_eV_of_the_valence_band_top_percent": {"Te 5p": 92, "Sc 3d": 4, "Hf 5d": 2, "the rest": 2}, "shares_within_0.3_eV_of_the_conduction_band_bottom_percent": {"Sc 3d": 50, "Hf 5d": 32, "Te 5p": 8, "Te 5s": 1, "the rest": 9}, "shares_of_the_highest_filled_state_percent": {"Te 5p": 99, "the rest": 1}, "shares_of_the_lowest_empty_state_percent": {"Sc 3d": 53, "Hf 5d": 30, "Te 5p": 7, "Te 5s": 1, "the rest": 9}}, "ground_state": {"method": "r²SCAN+rVV10", "program": "our DFT code", "energy_above_hull_meV_per_atom": 6, "magnetic_order": "none"}, "notes_on_the_results": {"notes": ["Part of Sc 3d lies far down, among the s bands, which pull its lower mark down to −6.8 eV, and can pull its centre too, which comes out at −2.30 eV, so neither is given as a value.", "Part of Hf 5d lies far down, among the s bands, which pull its lower mark down to −8.4 eV, and can pull its centre too, which comes out at −2.98 eV, so neither is given as a value.", "The highest energy at which K 3p holds most of the states is −14.29 eV, and the next band begins 0.90 eV above that."]}, "run_times": {"this_property": ["Our DFT code, r²SCAN+rVV10 single point with density of states (15 atoms, 5×5×5 k-mesh, 8×8×8 k-mesh for the density of states): 64 s on 16 vCPUs (Intel Xeon)."]}}